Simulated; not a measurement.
{"formula": "Sr3Al2SbO9", "space_group": "P-3m1", "property": "magnetic ground state among collinear orders", "method": {"name": "r²SCAN", "program": "dft", "known_error": "On oxides and halides that come out as metals without a U in our tests, it told rightly whether a magnet has a net moment or is an antiferromagnet in 25 of 44, and gave moments to 32 of 38 that have no magnetic order. Its competing phases and elements may have used any of our builds. Put on one zero, their energies agreed within 0.13 meV per atom in nine of ten, but about one magnetic run in fifty ended in another state."}, "notes": ["The moments are spins alone, and a site's is that within a sphere whose radius is about 0.4 of its atom's shortest bond.", "A label such as O1 counts that element's sites, in the structure's order.", "The values with spin–orbit coupling rest on a further run, with no atom moved and the spins started along c. All the others leave it out.", "r²SCAN can give a metal moments that are too large, or that the real one lacks, and can choose the wrong order."], "caution": "Some of these results are doubtful; see the notes after them.", "values": {"magnetic_order": "antiferromagnetic", "kind_of_order_is_decided_in_this_method": false, "net_moment_μB_per_formula_unit": 0.0, "site_moments_μB": {"O1": [0.22, -0.22]}, "with_spin_orbit": {"sizes_of_spin_moments_μB": {"O": {"from": 0.02, "to": 0.22}}}, "without_it_on_the_same_k_points": {"sizes_of_spin_moments_μB": {"O": {"from": 0.02, "to": 0.22}}}, "list_of_orders": [{"order": "parallel spins", "energy_meV_per_magnetic_atom": 0}, {"order": "the ground state's order (spins opposed in none of the O1–O1 pairs at 4.72 Å and all at 6.71 Å)", "energy_meV_per_magnetic_atom": 2.7}, {"order": "spins opposed in all of the O1–O1 pairs at 4.72 Å and none at 6.71 Å (0.2 μB on only 2/3 of the O)", "energy_meV_per_magnetic_atom": 13.8}, {"order": "no moments", "energy_meV_per_magnetic_atom": 14.9}]}, "structure": {"cell": {"a": 5.449, "c": 6.714}, "sites": [["Sr", "1a", 0, 0, 0], ["Sr", "2d", "1/3", "2/3", 0.3251], ["Al", "2d", "1/3", "2/3", 0.84], ["Sb", "1b", 0, 0, 0.5], ["O", "3e", 0.5, 0, 0], ["O", "6i", 0.1693, 0.8307, 0.6702]], "relaxed_in": "r²SCAN", "starting_structure": "a calculated one from the Alexandria database"}, "ground_state": {"method": "r²SCAN", "program": "dft", "energy_above_hull_meV_per_atom": 37}, "notes_on_the_results": {"notes": ["By their coarse meshes of k-points, the list's energies can be several meV off.", "The magnetic order is undecided, since the lowest states are too close to rank with confidence. One of them has a net moment of 1.0 μB per formula unit, and the values are for another. Spins are parallel out to 5.45 Å, and opposed in all of the O1–O1 pairs at 6.71 Å and in none at 7.21 Å. The spins form alternating (001) layers, 6.7 Å apart.", "This is the lowest state found from eight collinear starts. The list's distances and energies, per magnetic atom, are from rougher runs with fewer k-points, on the structure relaxed from parallel spins. With the full k-points, and relaxed only where that promised a gain, this state lies 1.5 meV per magnetic atom below parallel spins. Relaxing this order promised next to no gain, so its structure is the one to which the parallel start relaxed. The atoms that count as magnetic here are 1/3 of the O.", "The ground state's Fermi level lies about 0.3 eV below a gap of about 3.6 eV, with 2 holes between them for every 30 atoms. The crystal's carriers and moments are those of holes in its anions' p bands. A functional without exact exchange spreads such holes too far, and so can a hybrid on the same symmetric structure. A real crystal would probably trap them, on single anions or in bonds between two, and not be a magnetic metal."]}}